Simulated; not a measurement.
{"formula": "ScNbO4", "space_group": "C2/c", "property": "relaxed structure and formation energy", "method": {"name": "r²SCAN", "program": "dft", "known_error": "On oxides and halides in our tests, it missed measured formation enthalpies by 0.07 eV per atom and volumes by 1% on average. Its competing phases and elements may have used any of our builds. Put on one zero, their energies agreed within 0.13 meV per atom in nine of ten, but about one magnetic run in fifty ended in another state."}, "notes": ["A learned potential took the relaxation's first steps, and DFT finished it. No distortion of lower symmetry was looked for, except any that an order of spins or orbitals brings, so the crystal may be unstable against one.", "The hull is built from a list of measured and predicted phases of these elements, in the same method. Most of those were relaxed by a learned potential and then loosely by DFT, which in a few left the potential's cell as it was.", "In our tests the cohesive energies of 22 transition metals missed by 0.4 eV per atom on average, and a compound carries its elements' errors in proportion.", "A label such as O1 counts that element's sites, in the structure's order.", "The formation energy is relative to hcp Sc (ferromagnetic in r²SCAN, unlike the real metal; the moments lower that metal by about 40 meV per Sc atom), bcc Nb and O₂ molecules.", "In a wide-gap oxide of Ti, V, Nb, Ta, Mo or W, the gap in r²SCAN is typically 0 to 15% below the measured edge of absorption, by our tests."], "structure": {"cell": {"a": 6.861, "b": 10.555, "c": 4.954, "beta": 132.81}, "sites": [["Sc", "4e", 0, 0.1283, 0.25], ["Nb", "4e", 0, 0.6125, 0.25], ["O", "8f", 0.1824, 0.2865, 0.6753], ["O", "8f", 0.2463, 0.0332, 0.7766]], "relaxed_in": "r²SCAN", "before_relaxation": {"source": "a calculated one from the Open Quantum Materials Database", "space_group": "C2/c", "cell": {"a": 6.844, "b": 10.569, "c": 4.969, "beta": 132.52}, "sites": [["Sc", "4e", 0, 0.1289, 0.25], ["Nb", "4e", 0, 0.6107, 0.25], ["O", "8f", 0.1806, 0.285, 0.6713], ["O", "8f", 0.2439, 0.0322, 0.7699]]}}, "values": {"formation_energy_eV_per_atom": -3.331, "energy_above_hull_meV_per_atom": 29, "cohesive_energy_eV_per_atom": 6.97, "band_gap_eV": 3.8, "gap_is_direct": false, "least_direct_gap_eV": 3.94, "density_g_per_cm3": 5.09, "volume_Å3_per_atom": 10.97, "magnetic_order": "none", "dimensions_of_bonding": 3, "is_polar": false, "nearest_neighbours_Å": {"Nb–O": 1.86, "Sc–O": 2.14}, "neighbours": {"Sc": "8 O at 2.14 to 2.34 Å", "Nb": "6 O (2 at 1.86, 2 at 1.92 and 2 at 2.39 Å) [2 more O at 2.79 Å]", "O1": "1 Nb at 1.86 Å and 2 Sc at 2.14 and 2.28 Å", "O2": "2 Nb at 1.92 and 2.39 Å and 2 Sc at 2.16 and 2.34 Å"}, "shortest_distances_of_other_pairs_Å": {"Nb–Nb": 3.43, "Sc–Nb": 3.43, "Sc–Sc": 3.6}, "lowest_mixture_of_other_formulas": [{"formula": "Sc11Nb3O24", "space_group": "P1", "share_of_atoms": 0.576, "formation_energy_eV_per_atom": -3.614, "structure_is_from": "the Materials Project"}, {"formula": "Nb2O5", "space_group": "C2/c", "share_of_atoms": 0.424, "formation_energy_eV_per_atom": -2.889, "structure_is_from": "the Materials Project"}], "energy_above_that_mixture_meV_per_atom": -25}, "measured": ["Measured on ScNbO4 (monoclinic wolframite-type, P2/c): band gap 4.8 eV (powder, UV-vis diffuse reflectance).", "Measured on ScNbO4 (P2/c): optical gap 4.8 eV (from a fit with excitons, not a Tauc plot, at room temperature, by diffuse reflectance, on a powder)."], "notes_on_the_results": {"notes": ["Through its 8 O, Sc shares edges with 4 Sc and 4 Nb, and corners with 4 Nb. Through its 6 O, Nb shares edges with 4 Sc and 2 Nb, and corners with 4 Sc.", "The crystal lies 29 meV per atom above another structure of this formula, one from the Materials Project in space group P2/c. That structure has a formation energy of −3.360 eV per atom and 11.6 Å³ per atom, and is listed with 12 atoms in its primitive cell. On its own mesh of k-points, that structure's gap is 4.0 eV in r²SCAN. The Materials Project or the COD lists a sample in that space group.", "The relaxed crystal is itself among the listed phases, one built by analogy with a form of LuNbO₄.", "No moments survive from a start with parallel spins.", "The band gap is indirect, from Γ to a point near k = (0.09, 0.01, 0.42). The least direct gap lies at the zone-boundary point k = (0, 1, 0). Here k is in the reciprocal axes of the conventional cell."]}, "run_times": {"relaxation_and_ground_state": ["The learned potential PET-MAD, first guess at the structure, which DFT may not use (12 atoms): 15 s on 4 vCPUs (AMD EPYC).", "r²SCAN single point, 2 runs (12 atoms): 9 s (75 k-points, spin-polarised) and 21 s (288 k-points) on 4 vCPUs (AMD EPYC).", "r²SCAN relaxation (12 atoms, 75 k-points, 6 steps): 19 s on 4 vCPUs (AMD EPYC).", "r²SCAN single point with band energies, 4 runs (12 atoms, 75 k-points): from 6 s (bands at 15 k-points) to 12 s (bands at 125 k-points) on 4 vCPUs (AMD EPYC), summing to 34 s.", "Together these used 6.5 vCPU-minutes."]}}